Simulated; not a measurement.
{"material": "amorphous SiO₂/largely crystalline HfO₂ with an oxide layer of 50% Ca and 50% Sn", "family": "dipole layers between amorphous silica and largely crystalline hafnia", "design": {"dopant": "Sn", "codopant": "Ca", "share": 50}, "added_cations_1e14_per_cm2": {"Ca": 3.63, "Sn": 3.63}, "method": "Learned potentials made this structure. NEP89 quenched the two films, and PET-MAD relaxed them, and then, with every mass set to 25 u, melted the middle of the stack at 5000 K, held it at 3200 K for 4.5 ps, cooled it to 1400 K in 9 ps and then to 100 K, and relaxed it. r²SCAN at 500 eV (PAW, Γ point, dipole correction) then relaxed it for up to 12 steps, towards 0.12 eV/Å. Atoms tagged 0 stayed where the potentials put them, and those tagged 2 moved as one body. The undoped stacks' and crystalline oxides' values were calculated beforehand in the DFT code, with the same PAW files. A threshold shift is the vacuum step of a blank, which is the same stack with a layer of HfO₂, less this stack's.", "check_against_measurements": "This method missed its check: for six elements, differences between mean shifts were 0.32 V off, where 0.25 was allowed and predicting no change gives 0.44. That supports a large change's direction, and not its size. The other quantities are unchecked. No measured shift was compared for Ca. No measured shift was compared for Sn.", "limits": "There is no silicon channel, gate metal or fixed charge, and the layer was put at the interface by hand. The potentials have no explicit long-range electrostatics. PET-MAD's energies favour large dipoles more than r²SCAN's do, so it probably exaggerates differences between layers. The slab's free faces can set its gap. The melt's height is fixed by an assumed volume for each oxide, which the added thickness mostly repeats.", "note": "This is one small glass. Its step scatters from glass to glass by 0.6 to 1.2 V, depending on the layer, so only the mean of many is a prediction. A state's shares are as the DFT code divides it among the atoms, and another division would give other shares.", "zero_of_the_shifts": "The blank only adds HfO₂ to HfO₂, which should shift nothing, yet its vacuum step lies 0.26 ± 0.05 V from that of the stack with no layer, for an unknown cause. So the zero of these shifts is unsure by about that much, and those from the blank were mostly more negative than the measured ones.", "threshold_shift_of_all_cells_V": {"mean": -0.522, "standard_error": 0.074, "cells": 123, "mean_from_the_stack_with_no_layer": -0.273}, "r2SCAN": {"vacuum_step_hafnia_less_silica_eV": -1.017, "slab_gap_eV": 2.533, "highest_filled_state_shares": {"O": 0.93, "Si": 0.0, "Hf": 0.01, "Ca": 0.04, "Sn": 0.01}, "lowest_empty_state_shares": {"O": 0.6, "Si": 0.01, "Hf": 0.04, "Ca": 0.03, "Sn": 0.31}, "threshold_shift_V": -0.273, "largest_force_left_eV_per_angstrom": 0.105, "dopants": {"Ca": {"effective_coordination_number": 4.91, "oxygen_bond_angstrom": 2.396, "share_of_its_oxygens_on_Si": 0.24, "share_of_its_oxygens_on_Hf": 0.65}, "Sn": {"effective_coordination_number": 5.06, "oxygen_bond_angstrom": 2.019, "share_of_its_oxygens_on_Si": 0.22, "share_of_its_oxygens_on_Hf": 0.56}}, "Si_O_Si_bridges": 47, "oxygens_on_one_Si": 3, "O_O_bonds": 0}, "structure_from_the_learned_potentials": {"cell_angstrom": [10.5, 10.5, 29.0], "elements": "O Si O Si O O O Si Si Si Si O O O O O O O Si O O O O O O O O Si Si O O O Si Si Si Si O O O O O Si O Si Si O O Si O O O Si Si Si O O Si O O O O O O O O O O Si Si O O Si O O O Hf Hf O O O O Hf Hf O O Hf O O O Hf Hf O Hf O O O O O O Hf Hf Hf O Hf Hf O O O O O O O O O Hf Hf Hf O O O O Hf Hf O O O Hf O O Hf O Hf Hf O Hf O O O O Hf O O O O O O Ca Ca O O Ca O Sn O Sn O Ca O O O Sn O Sn O", "tags": "00011100100010000111001100100010110000110000111000011111110011111011111012211122112222122111112111222211121111111112222122222211112121212212222211111111111111111111", "positions_angstrom": [[5.39, 8.342, 5.801], [2.246, 3.444, 5.885], [2.34, 6.485, 7.869], [2.193, 9.043, 11.557], [9.075, 5.221, 10.66], [5.804, 9.667, 12.498], [1.194, 2.421, 5.167], [0.856, 8.887, 6.383], [7.752, 4.465, 10.073], [4.861, 2.137, 6.499], [2.404, 6.354, 6.24], [0.125, 1.775, 7.492], [9.575, 9.679, 10.412], [1.341, 10.381, 5.946], [5.27, 7.155, 8.116], [6.27, 3.005, 6.511], [5.158, 4.375, 8.36], [3.211, 3.749, 9.842], [1.617, 1.439, 11.242], [5.544, 6.947, 12.495], [3.773, 2.955, 5.592], [7.704, 4.504, 8.395], [7.058, 8.906, 14.381], [3.957, 4.89, 12.028], [3.962, 6.274, 5.871], [1.108, 8.76, 7.981], [2.205, 8.134, 10.217], [6.443, 4.4, 7.364], [5.823, 9.786, 6.414], [7.312, 9.922, 5.826], [7.255, 0.414, 10.126], [1.628, 7.661, 5.645], [5.541, 5.343, 12.177], [6.801, 1.767, 10.891], [0.986, 2.712, 8.472], [5.941, 8.342, 8.972], [6.418, 5.698, 6.372], [5.719, 9.681, 8.043], [2.537, 0.108, 11.3], [2.221, 0.717, 16.161], [4.353, 1.982, 8.05], [0.433, 1.247, 5.989], [5.031, 0.62, 5.941], [8.786, 10.09, 6.378], [9.946, 10.115, 11.934], [5.082, 8.404, 10.34], [3.426, 8.48, 12.457], [1.553, 7.498, 8.882], [9.752, 8.802, 6.115], [9.444, 0.815, 5.526], [1.853, 4.984, 5.55], [2.715, 4.127, 11.332], [0.104, 5.181, 10.113], [5.014, 8.386, 11.96], [8.616, 10.144, 12.82], [0.188, 1.077, 11.938], [7.025, 10.326, 13.44], [5.387, 2.388, 10.357], [0.121, 3.906, 9.119], [8.699, 10.322, 7.994], [7.524, 8.378, 9.34], [6.428, 5.121, 10.798], [6.226, 4.612, 13.43], [0.301, 6.607, 9.39], [1.46, 1.754, 9.673], [2.088, 3.343, 7.484], [1.337, 5.007, 11.196], [8.271, 9.84, 9.462], [4.536, 3.119, 9.18], [7.887, 2.916, 10.532], [6.708, 1.459, 12.483], [5.295, 6.881, 6.514], [3.659, 4.177, 19.59], [7.823, 0.547, 23.829], [7.495, 9.297, 22.015], [4.891, 5.902, 19.614], [7.397, 0.47, 18.598], [8.833, 0.52, 19.999], [10.264, 0.552, 23.778], [4.966, 9.303, 21.819], [7.219, 7.481, 16.507], [4.75, 2.298, 19.714], [1.132, 4.047, 22.304], [2.572, 4.045, 23.831], [5.013, 7.551, 23.777], [8.968, 5.797, 23.404], [8.599, 2.071, 17.985], [7.823, 4.047, 23.833], [2.245, 2.297, 22.016], [9.943, 2.303, 19.661], [7.518, 7.535, 18.529], [9.346, 6.492, 17.873], [7.248, 3.769, 18.172], [6.114, 0.524, 20.196], [2.573, 0.546, 23.83], [0.93, 9.312, 18.154], [6.127, 9.296, 18.199], [3.485, 9.337, 18.011], [7.495, 2.298, 22.017], [3.717, 5.796, 23.405], [3.718, 9.295, 23.404], [6.382, 4.048, 22.306], [6.596, 5.713, 18.446], [10.108, 5.859, 19.696], [10.053, 9.278, 19.688], [2.245, 9.297, 22.016], [1.239, 5.734, 18.315], [3.599, 7.599, 20.067], [6.139, 7.604, 20.146], [0.857, 3.982, 20.154], [1.914, 7.451, 16.362], [6.067, 2.073, 18.196], [0.86, 0.53, 20.111], [0.91, 7.582, 20.092], [2.142, 0.469, 18.404], [1.132, 0.547, 22.305], [8.969, 2.297, 23.406], [10.264, 4.052, 23.774], [10.218, 2.304, 21.82], [8.924, 4.148, 19.43], [7.823, 7.547, 23.83], [1.133, 7.547, 22.302], [8.968, 9.297, 23.405], [2.572, 7.545, 23.828], [10.217, 9.306, 21.819], [10.216, 5.806, 21.819], [4.721, 9.292, 19.735], [10.089, 4.517, 15.815], [8.646, 9.337, 18.047], [0.257, 6.177, 16.433], [2.245, 5.795, 22.016], [2.346, 7.624, 18.392], [6.382, 7.547, 22.304], [3.567, 0.543, 19.91], [6.382, 0.546, 22.304], [8.88, 7.563, 20.065], [7.495, 5.796, 22.018], [10.264, 7.552, 23.775], [6.107, 3.893, 20.108], [3.718, 2.296, 23.406], [4.967, 2.303, 21.822], [5.013, 4.051, 23.777], [5.014, 0.548, 23.776], [4.966, 5.806, 21.821], [0.725, 9.083, 12.37], [3.452, 2.171, 18.013], [5.054, 8.148, 16.412], [9.603, 2.232, 15.74], [8.462, 3.163, 14.113], [2.382, 4.043, 16.425], [1.131, 9.316, 15.33], [6.878, 0.775, 14.82], [3.311, 2.362, 15.96], [2.288, 2.704, 12.026], [6.572, 2.729, 14.339], [9.81, 7.45, 15.205], [8.135, 5.276, 14.796], [4.581, 2.49, 14.558], [6.95, 3.843, 16.229], [9.729, 10.374, 15.627], [8.48, 8.872, 15.732], [0.832, 2.238, 18.172], [2.075, 3.87, 18.414], [4.103, 6.591, 17.868]]}, "structure_after_r2SCAN": {"cell_angstrom": [10.5, 10.5, 29.0], "elements": "O Si O Si O O O Si Si Si Si O O O O O O O Si O O O O O O O O Si Si O O O Si Si Si Si O O O O O Si O Si Si O O Si O O O Si Si Si O O Si O O O O O O O O O O Si Si O O Si O O O Hf Hf O O O O Hf Hf O O Hf O O O Hf Hf O Hf O O O O O O Hf Hf Hf O Hf Hf O O O O O O O O O Hf Hf Hf O O O O Hf Hf O O O Hf O O Hf O Hf Hf O Hf O O O O Hf O O O O O O Ca Ca O O Ca O Sn O Sn O Ca O O O Sn O Sn O", "tags": "00011100100010000111001100100010110000110000111000011111110011111011111012211122112222122111112111222211121111111112222122222211112121212212222211111111111111111111", "positions_angstrom": [[5.39, 8.342, 5.801], [2.246, 3.444, 5.885], [2.34, 6.485, 7.869], [2.321, 9.003, 11.436], [9.1, 5.172, 10.687], [5.859, 9.521, 12.741], [1.194, 2.421, 5.167], [0.856, 8.887, 6.383], [7.784, 4.414, 10.062], [4.861, 2.137, 6.499], [2.404, 6.354, 6.24], [0.125, 1.775, 7.492], [9.702, 9.603, 10.268], [1.341, 10.381, 5.946], [5.27, 7.155, 8.116], [6.27, 3.005, 6.511], [5.158, 4.375, 8.36], [3.259, 3.712, 9.877], [1.679, 1.385, 11.217], [5.558, 6.875, 12.545], [3.773, 2.955, 5.592], [7.704, 4.504, 8.395], [7.416, 8.759, 14.394], [4.024, 4.802, 12.086], [3.962, 6.274, 5.871], [1.108, 8.76, 7.981], [2.397, 8.097, 10.112], [6.443, 4.4, 7.364], [5.823, 9.786, 6.414], [7.312, 9.922, 5.826], [7.282, 0.303, 10.05], [1.628, 7.661, 5.645], [5.616, 5.265, 12.198], [6.871, 1.668, 10.795], [0.986, 2.712, 8.472], [5.941, 8.342, 8.972], [6.418, 5.698, 6.372], [5.719, 9.681, 8.043], [2.638, 0.073, 11.206], [2.9, 0.099, 15.578], [4.353, 1.982, 8.05], [0.433, 1.247, 5.989], [5.031, 0.62, 5.941], [8.786, 10.09, 6.378], [10.079, 9.954, 11.811], [5.186, 8.426, 10.402], [3.476, 8.456, 12.445], [1.553, 7.498, 8.882], [9.752, 8.802, 6.115], [9.444, 0.815, 5.526], [1.853, 4.984, 5.55], [2.768, 4.067, 11.372], [0.141, 5.15, 10.154], [5.084, 8.333, 12.014], [8.693, 9.87, 12.575], [0.284, 0.93, 11.937], [7.27, 10.142, 13.418], [5.446, 2.332, 10.326], [0.121, 3.906, 9.119], [8.699, 10.322, 7.994], [7.545, 8.309, 9.277], [6.455, 5.067, 10.786], [6.418, 4.588, 13.398], [0.344, 6.608, 9.482], [1.469, 1.756, 9.672], [2.088, 3.343, 7.484], [1.379, 4.938, 11.227], [8.325, 9.75, 9.426], [4.576, 3.099, 9.188], [7.926, 2.842, 10.418], [6.846, 1.246, 12.341], [5.295, 6.881, 6.514], [4.423, 3.58, 19.002], [8.588, -0.066, 23.191], [8.26, 8.684, 21.377], [5.624, 5.32, 18.995], [8.131, -0.117, 17.914], [9.583, -0.115, 19.309], [11.029, -0.061, 23.14], [5.731, 8.69, 21.181], [7.998, 6.777, 15.839], [5.498, 1.69, 19.08], [1.897, 3.434, 21.666], [3.337, 3.433, 23.192], [5.778, 6.939, 23.139], [9.734, 5.184, 22.766], [9.352, 1.507, 17.364], [8.588, 3.434, 23.195], [3.01, 1.684, 21.378], [10.694, 1.672, 19.028], [8.262, 6.909, 17.878], [10.081, 5.795, 17.233], [8.018, 3.185, 17.672], [6.885, -0.096, 19.54], [3.338, -0.067, 23.192], [1.674, 8.72, 17.487], [6.907, 8.661, 17.551], [4.244, 8.727, 17.378], [8.26, 1.685, 21.379], [4.482, 5.183, 22.767], [4.483, 8.682, 22.766], [7.147, 3.436, 21.667], [7.349, 5.123, 17.9], [10.857, 5.265, 19.07], [10.823, 8.67, 19.042], [3.01, 8.684, 21.378], [1.969, 5.148, 17.712], [4.355, 6.998, 19.426], [6.896, 7.019, 19.515], [1.616, 3.394, 19.542], [2.646, 6.821, 15.722], [6.823, 1.494, 17.59], [1.621, -0.105, 19.482], [1.67, 6.994, 19.451], [2.902, -0.136, 17.779], [1.896, -0.066, 21.667], [9.734, 1.685, 22.768], [11.029, 3.439, 23.136], [10.983, 1.691, 21.182], [9.69, 3.533, 18.891], [8.588, 6.934, 23.192], [1.898, 6.934, 21.664], [9.733, 8.684, 22.767], [3.338, 6.933, 23.19], [10.982, 8.693, 21.18], [10.981, 5.193, 21.181], [5.499, 8.682, 19.086], [10.728, 3.961, 15.017], [9.417, 8.721, 17.333], [1.019, 5.5, 15.784], [3.01, 5.183, 21.378], [3.102, 7.022, 17.735], [7.147, 6.934, 21.666], [4.337, -0.048, 19.258], [7.147, -0.066, 21.666], [9.633, 6.977, 19.395], [8.26, 5.183, 21.38], [11.029, 6.939, 23.137], [6.87, 3.271, 19.5], [4.483, 1.683, 22.768], [5.732, 1.69, 21.184], [5.778, 3.438, 23.139], [5.778, -0.064, 23.138], [5.731, 5.193, 21.182], [0.848, 8.92, 12.173], [4.174, 1.633, 17.364], [5.814, 7.468, 15.666], [9.889, 1.773, 14.859], [8.763, 2.98, 13.36], [2.885, 3.54, 15.872], [1.806, 8.727, 14.786], [7.452, 0.711, 14.666], [3.747, 1.846, 15.36], [2.337, 2.627, 12.044], [6.958, 2.606, 13.996], [10.528, 6.91, 14.662], [8.777, 4.989, 14.29], [5.003, 2.223, 14.018], [7.686, 3.44, 15.758], [10.36, 9.869, 14.861], [9.195, 8.338, 15.218], [1.614, 1.632, 17.61], [2.818, 3.295, 17.865], [4.832, 5.941, 17.24]]}, "run_times": ["melt and quench of 2 cells with the learned potential PET-MAD, 64 runs (164 atoms): 2,916 to 5,098 s each on 4 vCPUs (AMD EPYC, Intel Xeon).", "r²SCAN relaxation, 128 runs (164 atoms): 119 to 1,020 s each on 16 vCPUs (AMD EPYC, Intel Xeon).", "HSE06 single point, 2 runs (164 atoms): 821 to 843 s each on 16 vCPUs (Intel Xeon)."]}